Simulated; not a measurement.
{"formula": "KNaAgCl3", "space_group": "P2_1/m", "property": "band gap", "method": {"name": "HSE06, without phonons or spin–orbit coupling, but for the values that name the coupling", "program": "dft", "known_error": "In our tests on 80 compounds of Cu or Ag, HSE06 missed the measured gap by 0.35 eV on average, and was usually too narrow."}, "values": {"band_gap_eV": 3.91, "gap_type": "direct", "valence_top_at": "Γ", "conduction_bottom_at": "Γ", "least_direct_gap_eV": 3.91, "band_gap_with_spin_orbit_eV": 3.88}, "structure": {"cell": {"a": 8.138, "b": 4.122, "c": 9.393, "beta": 107.42}, "sites": [["K", "2e", 0.2198, 0.25, 0.2322], ["Na", "2e", 0.6667, 0.25, 0.1301], ["Ag", "2e", 0.1102, 0.25, 0.5966], ["Cl", "2e", 0.0915, 0.25, 0.8618], ["Cl", "2e", 0.5352, 0.25, 0.8312], ["Cl", "2e", 0.7513, 0.25, 0.4869]], "relaxed_in": "r²SCAN+rVV10", "starting_structure": "a calculated one from the Alexandria database"}, "ground_state": {"method": "r²SCAN+rVV10", "program": "dft", "energy_above_hull_meV_per_atom": 47, "band_gap_eV": 2.89, "magnetic_order": "none"}, "notes_on_the_results": {"notes": ["The gap with spin–orbit coupling is HSE06's, less the 0.03 eV that the coupling takes from the gap in r²SCAN on this structure."]}, "run_times": {"this_property": ["HSE06 single point with band energies (12 atoms, 48 k-points, bands at 3 k-points): 31 s on 16 vCPUs (Intel Xeon).", "r²SCAN single point, 2 runs (12 atoms): 10 s (36 k-points) and 27 s (144 k-points) on 4 vCPUs (Intel Xeon).", "r²SCAN single point with band energies (12 atoms, 36 k-points, bands at 88 k-points): 10 s on 16 vCPUs (Intel Xeon).", "r²SCAN single point with band energies (12 atoms, 36 k-points, bands at 11 k-points): 16 s on 4 vCPUs (Intel Xeon).", "r²SCAN+SOC single point with band energies (12 atoms, 36 k-points, with a search for the band edges over many further k-points): 16 s on 16 vCPUs (Intel Xeon).", "Together these used 19 vCPU-minutes.", "Of these, the runs added for a study of the band edges with spin–orbit coupling (methods run: r²SCAN, r²SCAN+SOC) used 10 vCPU-minutes.", "A calculation may also rest on runs that weren't added for it."]}}